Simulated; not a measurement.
{"material": "amorphous SiO₂/largely crystalline HfO₂ with an oxide layer of 75% Ba and 25% Lu", "family": "dipole layers between amorphous silica and largely crystalline hafnia", "design": {"dopant": "Ba", "codopant": "Lu", "share": 25}, "added_cations_1e14_per_cm2": {"Ba": 5.44, "Lu": 1.81}, "method": "Learned potentials made this structure. NEP89 quenched the two films, and PET-MAD relaxed them, and then, with every mass set to 25 u, melted the middle of the stack at 5000 K, held it at 3200 K for 4.5 ps, cooled it to 1400 K in 9 ps and then to 100 K, and relaxed it. r²SCAN at 500 eV (PAW, Γ point, dipole correction) then relaxed it for up to 12 steps, towards 0.12 eV/Å. Atoms tagged 0 stayed where the potentials put them, and those tagged 2 moved as one body. The undoped stacks' and crystalline oxides' values were calculated beforehand in the DFT code, with the same PAW files. A threshold shift is the vacuum step of a blank, which is the same stack with a layer of HfO₂, less this stack's.", "check_against_measurements": "This method missed its check: for six elements, differences between mean shifts were 0.32 V off, where 0.25 was allowed and predicting no change gives 0.44. That supports a large change's direction, and not its size. The other quantities are unchecked. No measured shift was compared for Ba. No measured shift was compared for Lu.", "limits": "There is no silicon channel, gate metal or fixed charge, and the layer was put at the interface by hand. The potentials have no explicit long-range electrostatics. PET-MAD's energies favour large dipoles more than r²SCAN's do, so it probably exaggerates differences between layers. The slab's free faces can set its gap. The melt's height is fixed by an assumed volume for each oxide, which the added thickness mostly repeats.", "note": "This is one small glass. Its step scatters from glass to glass by 0.6 to 1.2 V, depending on the layer, so only the mean of many is a prediction. A state's shares are as the DFT code divides it among the atoms, and another division would give other shares.", "zero_of_the_shifts": "The blank only adds HfO₂ to HfO₂, which should shift nothing, yet its vacuum step lies 0.26 ± 0.05 V from that of the stack with no layer, for an unknown cause. So the zero of these shifts is unsure by about that much, and those from the blank were mostly more negative than the measured ones.", "threshold_shift_of_all_cells_V": {"mean": -1.091, "standard_error": 0.083, "cells": 128, "mean_from_the_stack_with_no_layer": -0.827}, "r2SCAN": {"vacuum_step_hafnia_less_silica_eV": 0.099, "slab_gap_eV": 3.935, "highest_filled_state_shares": {"Si": 0.0, "O": 0.95, "Hf": 0.05, "Lu": 0.0, "Ba": 0.0}, "lowest_empty_state_shares": {"Si": 0.14, "O": 0.65, "Hf": 0.05, "Lu": 0.09, "Ba": 0.08}, "threshold_shift_V": -1.7, "largest_force_left_eV_per_angstrom": 0.1, "dopants": {"Ba": {"effective_coordination_number": 6.29, "oxygen_bond_angstrom": 2.72, "share_of_its_oxygens_on_Si": 0.52, "share_of_its_oxygens_on_Hf": 0.64}, "Lu": {"effective_coordination_number": 4.84, "oxygen_bond_angstrom": 2.155, "share_of_its_oxygens_on_Si": 0.11, "share_of_its_oxygens_on_Hf": 0.89}}, "Si_O_Si_bridges": 43, "oxygens_on_one_Si": 10, "O_O_bonds": 0}, "structure_from_the_learned_potentials": {"cell_angstrom": [10.5, 10.5, 29.0], "elements": "Si Si Si Si O Si O O O O O O O O Si O Si O O O O Si Si O Si O Si Si O Si O Si O O Si O O Si Si O Si O O O Si O Si O O O O O O O O Si O O O Si O O O O O O Si O O O Si O O O O Hf Hf Hf O O Hf O Hf O Hf O O Hf O O Hf Hf O O Hf Hf O O Hf Hf O O O O Hf O O Hf O Hf O O Hf O O O O O O O Hf O O O O Hf Hf O O O O O Hf Hf O O O O O O O O Hf Hf Lu O Ba Ba Lu Ba O O O Ba O O O O Ba O Ba", "tags": "10110101010010101001100110010000001010010001110011011111001011010101111012222222211112211112212111111122111221212121221211121121221112221212222211111111111111111", "positions_angstrom": [[5.066, 6.818, 13.863], [0.029, 0.477, 6.079], [4.102, 1.266, 10.932], [1.27, 1.092, 9.69], [0.359, 4.674, 5.44], [9.039, 2.483, 10.97], [9.82, 3.483, 7.462], [8.228, 1.155, 11.475], [0.684, 6.24, 7.65], [7.287, 9.156, 11.91], [0.181, 1.954, 5.428], [3.672, 9.9, 7.732], [10.241, 7.498, 10.088], [10.15, 7.222, 5.451], [4.334, 3.906, 9.349], [7.643, 7.976, 5.529], [10.352, 6.172, 9.068], [6.54, 6.491, 7.327], [8.519, 3.264, 5.159], [4.783, 0.092, 9.988], [1.475, 8.231, 12.193], [5.299, 6.483, 8.339], [2.772, 0.63, 7.13], [5.607, 6.182, 17.647], [8.352, 10.047, 11.19], [7.267, 3.893, 7.382], [9.726, 9.904, 8.6], [1.908, 4.778, 10.885], [4.418, 3.445, 7.831], [9.18, 8.419, 5.956], [9.658, 9.838, 5.28], [4.358, 3.107, 6.26], [4.987, 6.878, 5.248], [2.139, 1.494, 8.358], [4.316, 5.762, 16.773], [1.559, 10.446, 6.288], [4.208, 6.592, 15.276], [0.732, 6.16, 6.02], [6.57, 6.749, 5.739], [5.246, 8.016, 8.94], [3.713, 6.039, 5.911], [9.44, 8.628, 7.575], [3.912, 6.239, 7.515], [4.726, 2.702, 10.361], [4.22, 9.277, 9.203], [2.694, 6.166, 11.271], [8.556, 4.02, 8.336], [9.779, 0.637, 7.524], [4.36, 1.205, 12.485], [9.537, 7.326, 12.689], [2.232, 6.563, 5.518], [0.023, 1.975, 10.35], [5.338, 5.271, 9.473], [9.899, 9.679, 11.693], [8.291, 3.258, 9.734], [10.444, 8.147, 11.634], [7.074, 5.351, 5.088], [8.817, 5.601, 8.659], [8.99, 3.42, 12.272], [9.993, 3.36, 5.851], [0.476, 5.1, 10.12], [2.433, 1.097, 10.821], [3.708, 4.437, 5.563], [0.656, 10.098, 9.371], [3.584, 1.677, 6.171], [1.812, 3.825, 12.135], [7.146, 3.866, 5.757], [2.803, 4.243, 9.638], [3.22, 8.594, 10.323], [8.453, 9.945, 9.562], [2.929, 7.7, 11.656], [5.812, 2.971, 5.527], [8.316, 2.481, 19.542], [0.78, 6.612, 23.859], [7.783, 6.611, 23.852], [4.283, 10.493, 22.381], [6.032, 2.657, 23.482], [7.782, 10.494, 22.383], [6.032, 4.128, 22.089], [9.535, 6.656, 21.896], [9.532, 2.657, 23.488], [4.396, 4.208, 16.389], [5.639, 2.549, 16.735], [7.803, 5.017, 20.26], [9.53, 0.336, 16.134], [6.034, 6.655, 21.896], [9.533, 4.128, 22.098], [7.165, 5.011, 18.268], [6.295, 0.94, 17.817], [3.604, 4.972, 20.021], [8.474, 7.566, 14.421], [7.783, 5.242, 22.378], [7.778, 3.805, 23.909], [0.895, 5.127, 20.253], [0.783, 5.244, 22.384], [9.545, 7.774, 17.905], [4.625, 0.164, 20.236], [10.292, 1.632, 17.666], [2.214, 1.568, 16.911], [2.276, 3.367, 19.757], [2.991, 6.305, 17.529], [7.867, 7.014, 18.434], [2.529, 1.408, 21.899], [2.531, 9.381, 22.098], [9.582, 4.105, 19.901], [2.982, 1.7, 18.911], [8.182, 5.62, 14.259], [0.78, 10.495, 22.384], [6.034, 1.405, 21.898], [9.655, 0.889, 19.553], [2.529, 6.659, 21.9], [5.882, 3.366, 18.759], [4.282, 5.243, 22.38], [1.498, 2.812, 15.402], [4.284, 6.61, 23.854], [6.378, 7.708, 14.227], [9.532, 9.379, 22.092], [4.283, 3.802, 23.907], [9.274, 2.166, 15.221], [6.033, 9.377, 22.092], [6.364, 1.583, 19.675], [0.414, 2.568, 20.103], [7.784, 0.093, 20.226], [0.782, 1.362, 23.859], [3.403, 8.267, 19.63], [2.418, 6.572, 19.514], [2.532, 2.656, 23.484], [2.401, 10.092, 17.617], [7.781, 9.053, 23.909], [0.779, 9.054, 23.91], [0.842, 0.11, 15.514], [1.681, 3.593, 17.889], [2.738, 10.2, 19.539], [2.531, 7.907, 23.486], [4.283, 9.052, 23.908], [0.783, 3.805, 23.912], [0.821, 10.39, 20.237], [7.783, 1.362, 23.858], [7.334, 3.884, 16.583], [4.282, 1.36, 23.853], [2.532, 4.129, 22.095], [9.532, 1.408, 21.902], [6.033, 7.905, 23.482], [9.531, 7.906, 23.482], [7.85, 3.548, 14.479], [9.802, 7.437, 15.967], [7.551, 5.733, 11.576], [0.731, 1.672, 13.253], [10.412, 3.528, 16.666], [6.002, 10.359, 13.876], [4.021, 7.785, 12.899], [5.411, 5.459, 13.106], [3.965, 1.537, 16.086], [1.994, 8.24, 15.99], [9.359, 4.823, 18.059], [8.421, 9.613, 14.978], [6.183, 2.356, 14.762], [9.348, 9.775, 17.979], [6.025, 8.341, 19.606], [0.789, 7.43, 18.66], [3.794, 3.461, 13.9]]}, "structure_after_r2SCAN": {"cell_angstrom": [10.5, 10.5, 29.0], "elements": "Si Si Si Si O Si O O O O O O O O Si O Si O O O O Si Si O Si O Si Si O Si O Si O O Si O O Si Si O Si O O O Si O Si O O O O O O O O Si O O O Si O O O O O O Si O O O Si O O O O Hf Hf Hf O O Hf O Hf O Hf O O Hf O O Hf Hf O O Hf Hf O O Hf Hf O O O O Hf O O Hf O Hf O O Hf O O O O O O O Hf O O O O Hf Hf O O O O O Hf Hf O O O O O O O O Hf Hf Lu O Ba Ba Lu Ba O O O Ba O O O O Ba O Ba", "tags": "10110101010010101001100110010000001010010001110011011111001011010101111012222222211112211112212111111122111221212121221211121121221112221212222211111111111111111", "positions_angstrom": [[5.13, 6.777, 13.604], [0.029, 0.477, 6.079], [4.12, 1.225, 10.89], [1.281, 1.048, 9.66], [0.359, 4.674, 5.44], [9.088, 2.459, 10.911], [9.82, 3.483, 7.462], [8.228, 1.18, 11.434], [0.684, 6.24, 7.65], [7.196, 9.174, 11.776], [0.181, 1.954, 5.428], [3.672, 9.9, 7.732], [10.262, 7.519, 10.03], [10.15, 7.222, 5.451], [4.33, 3.922, 9.345], [7.643, 7.976, 5.529], [10.354, 6.17, 9.06], [6.54, 6.491, 7.327], [8.519, 3.264, 5.159], [4.828, 0.097, 9.926], [1.467, 8.345, 12.124], [5.299, 6.483, 8.339], [2.772, 0.63, 7.13], [5.899, 6.006, 17.289], [8.298, 10.069, 11.141], [7.267, 3.893, 7.382], [9.726, 9.904, 8.6], [1.897, 4.788, 10.851], [4.418, 3.445, 7.831], [9.18, 8.419, 5.956], [9.658, 9.838, 5.28], [4.358, 3.107, 6.26], [4.987, 6.878, 5.248], [2.139, 1.494, 8.358], [4.566, 5.574, 16.498], [1.559, 10.446, 6.288], [4.351, 6.355, 14.999], [0.732, 6.16, 6.02], [6.57, 6.749, 5.739], [5.266, 8.021, 8.911], [3.713, 6.039, 5.911], [9.44, 8.628, 7.575], [3.912, 6.239, 7.515], [4.679, 2.703, 10.359], [4.245, 9.277, 9.179], [2.584, 6.217, 11.252], [8.556, 4.02, 8.336], [9.779, 0.637, 7.524], [4.351, 1.103, 12.437], [9.565, 7.296, 12.584], [2.232, 6.563, 5.518], [0.042, 1.936, 10.268], [5.358, 5.262, 9.449], [9.842, 9.684, 11.634], [8.293, 3.222, 9.699], [10.441, 8.178, 11.572], [7.074, 5.351, 5.088], [8.817, 5.601, 8.659], [9.143, 3.432, 12.165], [9.993, 3.36, 5.851], [0.452, 5.078, 10.094], [2.458, 1.02, 10.763], [3.708, 4.437, 5.563], [0.671, 10.056, 9.34], [3.584, 1.677, 6.171], [1.866, 3.782, 12.051], [7.146, 3.866, 5.757], [2.812, 4.329, 9.585], [3.221, 8.6, 10.259], [8.431, 9.988, 9.511], [2.898, 7.741, 11.604], [5.812, 2.971, 5.527], [8.656, 2.286, 19.151], [1.113, 6.42, 23.488], [8.116, 6.42, 23.481], [4.616, 10.301, 22.01], [6.365, 2.466, 23.111], [8.116, 10.303, 22.012], [6.365, 3.936, 21.718], [9.868, 6.465, 21.525], [9.865, 2.465, 23.117], [4.634, 4.011, 16.15], [5.927, 2.404, 16.445], [8.13, 4.809, 19.91], [9.753, 0.132, 15.861], [6.367, 6.464, 21.525], [9.866, 3.936, 21.727], [7.466, 4.84, 17.958], [6.607, 0.758, 17.444], [3.941, 4.794, 19.668], [8.538, 7.443, 14.331], [8.116, 5.051, 22.008], [8.111, 3.613, 23.538], [1.224, 4.929, 19.891], [1.116, 5.053, 22.013], [9.834, 7.587, 17.664], [4.961, -0.026, 19.858], [10.65, 1.406, 17.332], [2.544, 1.403, 16.631], [2.608, 3.177, 19.44], [3.248, 6.111, 17.247], [8.135, 6.835, 18.118], [2.862, 1.216, 21.528], [2.864, 9.189, 21.727], [9.908, 3.902, 19.554], [3.332, 1.518, 18.58], [8.183, 5.522, 14.058], [1.114, 10.303, 22.014], [6.367, 1.213, 21.528], [9.989, 0.693, 19.221], [2.862, 6.467, 21.53], [6.185, 3.169, 18.447], [4.616, 5.052, 22.009], [1.804, 2.605, 15.11], [4.617, 6.418, 23.483], [6.435, 7.629, 14.027], [9.864, 9.188, 21.722], [4.616, 3.611, 23.536], [9.53, 1.969, 14.95], [6.366, 9.185, 21.721], [6.696, 1.373, 19.319], [0.752, 2.374, 19.757], [8.108, -0.096, 19.867], [1.115, 1.171, 23.488], [3.72, 8.091, 19.263], [2.722, 6.394, 19.214], [2.865, 2.465, 23.114], [2.687, 9.92, 17.26], [8.114, 8.862, 23.538], [1.112, 8.863, 23.539], [0.992, -0.186, 15.131], [1.994, 3.39, 17.57], [3.064, 10.004, 19.183], [2.864, 7.716, 23.115], [4.616, 8.86, 23.537], [1.116, 3.613, 23.541], [1.154, 10.191, 19.875], [8.116, 1.17, 23.487], [7.641, 3.685, 16.315], [4.615, 1.169, 23.482], [2.866, 3.938, 21.724], [9.865, 1.216, 21.531], [6.366, 7.714, 23.111], [9.864, 7.714, 23.111], [8.119, 3.4, 14.222], [10.004, 7.287, 15.722], [7.618, 5.751, 11.456], [0.947, 1.46, 13.071], [10.707, 3.311, 16.371], [6.006, 10.277, 13.888], [3.995, 7.82, 12.832], [5.404, 5.527, 12.663], [4.284, 1.335, 15.768], [2.176, 8.011, 15.686], [9.68, 4.674, 17.729], [8.473, 9.47, 14.814], [6.402, 2.304, 14.433], [9.641, 9.582, 17.694], [6.313, 8.161, 19.254], [1.104, 7.259, 18.348], [3.994, 3.43, 13.673]]}, "run_times": ["melt and quench of 2 cells with the learned potential PET-MAD, 64 runs (161 atoms): 1,954 to 5,116 s each on 4 vCPUs (AMD EPYC, Intel Xeon).", "r²SCAN relaxation, 128 runs (161 atoms): 110 to 1,022 s each on 16 vCPUs (AMD EPYC, Intel Xeon).", "HSE06 single point, 4 runs (161 atoms): 421 to 685 s each on 16 vCPUs (AMD EPYC, Intel Xeon)."]}